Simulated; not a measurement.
{"formula": "Ag5MgSbO6", "space_group": "P-31c", "property": "relaxed structure and formation energy", "method": {"name": "r²SCAN", "program": "dft", "known_error": "On oxides and halides in our tests, it missed measured formation enthalpies by 0.07 eV per atom and volumes by 1% on average. Its competing phases and elements may have used any of our builds. Put on one zero, their energies agreed within 0.13 meV per atom in nine of ten, but about one magnetic run in fifty ended in another state."}, "notes": ["A learned potential took the relaxation's first steps, and DFT finished it. No distortion of lower symmetry was looked for, except any that an order of spins or orbitals brings, so the crystal may be unstable against one.", "The values with spin–orbit coupling rest on a further run, with no atom moved. All the others leave it out.", "The hull is built from a list of measured and predicted phases of these elements, in the same method. Most of those were relaxed by a learned potential and then loosely by DFT, which in a few left the potential's cell as it was.", "In our tests the cohesive energies of 22 transition metals missed by 0.4 eV per atom on average, and a compound carries its elements' errors in proportion.", "A label such as Ag1 counts that element's sites, in the structure's order.", "The formation energy is relative to fcc Ag, hcp Mg, rhombohedral Sb and O₂ molecules.", "Our list of phases has no other structure of this formula, so none was compared.", "r²SCAN puts Cu's and Ag's filled d levels too high, so such a compound's gap is typically 0.8 to 1.5 eV too narrow, and can close."], "caution": "Some of these results are doubtful; see the notes after them.", "structure": {"cell": {"a": 5.649, "c": 12.541}, "sites": [["Ag", "4e", 0, 0, 0.1146], ["Ag", "6g", 0.5, 0, 0], ["Mg", "2c", "1/3", "2/3", 0.25], ["Sb", "2d", "2/3", "1/3", 0.25], ["O", "12i", 0.0147, 0.3981, 0.6615]], "relaxed_in": "r²SCAN", "before_relaxation": {"source": "a guess, made by putting other elements into another crystal's structure, and relaxing or resizing it with learned potentials", "space_group": "P-31c", "cell": {"a": 5.653, "c": 12.581}, "sites": [["Ag", "4e", 0, 0, 0.1157], ["Ag", "6g", 0.5, 0, 0], ["Mg", "2c", "1/3", "2/3", 0.25], ["Sb", "2d", "2/3", "1/3", 0.25], ["O", "12i", 0.0143, 0.3982, 0.6613]]}}, "values": {"formation_energy_eV_per_atom": -1.028, "energy_above_hull_meV_per_atom": 0, "cohesive_energy_eV_per_atom": 3.77, "band_gap_eV": 0.36, "gap_is_direct": true, "least_direct_gap_eV": 0.36, "density_g_per_cm3": 7.49, "volume_Å3_per_atom": 13.33, "magnetic_order": "none", "formation_energy_with_spin_orbit_eV_per_atom": -1.024, "band_gap_with_spin_orbit_eV": 0.36, "least_direct_gap_with_spin_orbit_eV": 0.36, "dimensions_of_bonding": 3, "is_polar": false, "nearest_neighbours_Å": {"Sb–O": 2.01, "Ag–O": 2.12, "Mg–O": 2.12}, "neighbours": {"Ag1": "3 O at 2.29 Å and 7 Ag (1 at 2.88 and 6 at 3.17 Å)", "Ag2": "2 O at 2.12 Å (180° apart) and 8 Ag (4 at 2.82 and 4 at 3.17 Å)", "Mg": "6 O at 2.12 Å [MgO₆ octahedron, angles 73 to 99°]", "Sb": "6 O at 2.01 Å [SbO₆ octahedron, angles 78 to 98°]", "O": "1 Sb at 2.01 Å, 2 Ag at 2.12 and 2.29 Å and 1 Mg at 2.12 Å"}, "shortest_distances_of_other_pairs_Å": {"Mg–Sb": 3.26, "Ag–Mg": 3.53, "Ag–Sb": 3.53}, "lowest_mixture_of_other_formulas": [{"formula": "Ag3Mg2SbO6", "space_group": "P3_112", "share_of_atoms": 0.462, "formation_energy_eV_per_atom": -1.616, "structure_is_by_analogy": true}, {"formula": "Ag6SbO6", "space_group": "P-31c", "share_of_atoms": 0.375, "formation_energy_eV_per_atom": -0.544, "structure_is_by_analogy": true}, {"formula": "Ag3O", "space_group": "P-31m", "share_of_atoms": 0.115, "formation_energy_eV_per_atom": -0.128, "structure_is_from": "the Materials Project"}, {"formula": "AgSbO3", "space_group": "Fd-3m", "share_of_atoms": 0.048, "formation_energy_eV_per_atom": -1.151, "structure_is_from": "the Materials Project"}], "energy_above_that_mixture_meV_per_atom": -8}, "notes_on_the_results": {"notes": ["With a gap as narrow as this crystal's, r²SCAN can put the wrong valley lowest, as it does in Ge.", "Through its 3 O, Ag1 shares corners with 3 Ag (Ag–O–Ag 92°), 3 Mg and 3 Sb. Through its 2 O, Ag2 shares corners with 2 Ag (Ag–O–Ag 92°), 2 Mg and 2 Sb. Through its 6 O, Mg shares edges with 3 Sb, and corners with 12 Ag. Through its 6 O, Sb shares edges with 3 Mg, and corners with 12 Ag.", "The relaxed crystal is itself among the listed phases, one built by analogy with a form of Ag₅HgSbO₆.", "No lower state came from starting with parallel or opposed spins.", "The band gap is direct, at Γ.", "Spin–orbit coupling changes the gap by at most a third, and on average narrows the direct gaps by under a third of the least one, so the bands are taken not to be inverted by it. Its band edges weren't searched for again with spin–orbit coupling, so its gap with that may be too wide."]}, "run_times": {"relaxation_and_ground_state": ["The learned potential PET-MAD, first guess at the structure, which DFT may not use (26 atoms): 14 s on 4 vCPUs (AMD EPYC).", "r²SCAN single point, 4 runs (26 atoms): from 11 s (48 k-points, light settings) to 28 s (32 k-points, spin-polarised) on 4 vCPUs, summing to 74 s.", "r²SCAN single point, 3 runs (26 atoms): from 9 s (147 k-points) to 20 s (48 k-points, spin-polarised, light settings) on 16 vCPUs (AMD EPYC), summing to 43 s.", "r²SCAN relaxation (26 atoms, 75 k-points, 6 steps): 8 s on 16 vCPUs (AMD EPYC).", "r²SCAN single point with band energies (26 atoms, 75 k-points, bands at 69 k-points): 14 s on 16 vCPUs (AMD EPYC).", "r²SCAN single point with band energies (26 atoms, 75 k-points, bands at 3 k-points): 19 s on 4 vCPUs (Intel Xeon).", "r²SCAN+SOC single point with band energies (26 atoms, 48 k-points, bands at 9 k-points): 14 s on 16 vCPUs (AMD EPYC).", "Together these used 28 vCPU-minutes."]}}